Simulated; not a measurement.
{"formula": "CdSnP2", "space_group": "I-42d", "property": "cell", "units": {"volume": "Å³ per atom", "a": "Å", "c": "Å"}, "notes": ["A calculated cell leaves out zero-point and thermal expansion, unless its method names them.", "The starting structure is a calculated one from the Materials Project, with 8 atoms in the primitive cell.", "A method without structure_from relaxed the crystal itself. Its time sums all of its runs on this crystal, with any search of magnetic orders. A method with structure_from starts from that ground state, whose runs its time leaves out, and so does one with relaxed_again_from, which then relaxes the crystal by its own method. Runs on elements and free atoms, which many crystals share, are mostly left out too. Machines differ, so like runs' times can differ severalfold. K-points are counted before symmetry."], "calculated": {"the local density approximation": [{"method": "LDA", "program": "our DFT code", "values": {"volume": 24.37, "a": 5.828, "c": 11.478}, "vCPU_hours": 0.09, "longest_run": "Our DFT code, LDA single point with band energies (8 atoms, 147 k-points, bands at 70 k-points): 23 s on 4 vCPUs (AMD EPYC)"}], "GGAs": [{"method": "AM05", "program": "VASP 6.6.1", "values": {"volume": 25.16, "a": 5.894, "c": 11.585}}, {"method": "BLYP", "program": "our DFT code", "values": {"volume": 27.85, "a": 6.102, "c": 11.968}, "vCPU_hours": 0.21, "longest_run": "Our DFT code, BLYP single point with band energies (8 atoms, 200 k-points, bands at 303 k-points): 20 s on 16 vCPUs (Intel Xeon)"}, {"method": "PBE", "program": "VASP 6.6.1", "values": {"volume": 26.18, "a": 5.977, "c": 11.722}}, {"method": "PBE", "program": "our DFT code", "values": {"volume": 26.19, "a": 5.979, "c": 11.723}, "vCPU_hours": 0.076, "longest_run": "Our DFT code, PBE relaxation (8 atoms, 5×5×5 k-mesh, 4 steps): 17 s on 4 vCPUs (AMD EPYC)"}, {"method": "PBEsol", "program": "our DFT code", "values": {"volume": 25.05, "a": 5.887, "c": 11.562}, "vCPU_hours": 0.068, "longest_run": "Our DFT code, PBEsol relaxation (8 atoms, 5×5×5 k-mesh, 4 steps): 14 s on 4 vCPUs (AMD EPYC)"}, {"method": "PBEsol", "program": "VASP 6.6.1", "values": {"volume": 25.02, "a": 5.884, "c": 11.563}}, {"method": "revPBE", "program": "our DFT code", "values": {"volume": 26.78, "a": 6.027, "c": 11.798}, "vCPU_hours": 0.073, "longest_run": "Our DFT code, revPBE relaxation (8 atoms, 5×5×5 k-mesh, 5 steps): 17 s on 4 vCPUs (AMD EPYC)"}, {"method": "RPBE", "program": "our DFT code", "values": {"volume": 27.02, "a": 6.045, "c": 11.828}, "vCPU_hours": 0.078, "longest_run": "Our DFT code, RPBE relaxation (8 atoms, 5×5×5 k-mesh, 5 steps): 22 s on 4 vCPUs (AMD EPYC)"}], "GGAs with dispersion forces": [{"method": "BEEF-vdW", "program": "VASP 6.6.1", "values": {"volume": 26.56, "a": 6.012, "c": 11.755}}, {"method": "optB86b-vdW", "program": "VASP 6.6.1", "values": {"volume": 25.61, "a": 5.935, "c": 11.634}}, {"method": "optB88-vdW", "program": "VASP 6.6.1", "values": {"volume": 26.07, "a": 5.97, "c": 11.704}}, {"method": "PBE+D3", "program": "our DFT code", "values": {"volume": 25.21, "a": 5.906, "c": 11.567}, "vCPU_hours": 0.057, "longest_run": "Our DFT code, PBE+D3 single point with band energies (8 atoms, 147 k-points, bands at 70 k-points): 14 s on 4 vCPUs (AMD EPYC)"}, {"method": "rev-vdW-DF2", "program": "VASP 6.6.1", "values": {"volume": 25.71, "a": 5.942, "c": 11.653}}, {"method": "revPBE+D3", "program": "our DFT code", "values": {"volume": 24.84, "a": 5.883, "c": 11.486}, "vCPU_hours": 0.061, "longest_run": "Our DFT code, revPBE+D3 relaxation (8 atoms, 5×5×5 k-mesh, 4 steps): 17 s on 4 vCPUs (AMD EPYC)"}, {"method": "rVV10", "program": "VASP 6.6.1", "values": {"volume": 26.49, "a": 6.002, "c": 11.767}}, {"method": "vdW-DF-cx", "program": "VASP 6.6.1", "values": {"volume": 25.24, "a": 5.906, "c": 11.58}}, {"method": "vdW-DF2", "program": "VASP 6.6.1", "values": {"volume": 28.39, "a": 6.146, "c": 12.024}}, {"method": "vdW-DF3-opt2", "program": "VASP 6.6.1", "values": {"volume": 25.59, "a": 5.931, "c": 11.636}}], "meta-GGAs": [{"method": "LAK", "program": "VASP 6.6.1", "values": {"volume": 26.69, "a": 6.025, "c": 11.763}}, {"method": "MS2", "program": "VASP 6.6.1", "values": {"volume": 25.69, "a": 5.939, "c": 11.65}}, {"method": "OFR2", "program": "VASP 6.6.1", "values": {"volume": 25.18, "a": 5.904, "c": 11.562}}, {"method": "r²SCAN", "program": "our DFT code", "values": {"volume": 25.52, "a": 5.933, "c": 11.598}, "vCPU_hours": 0.11, "longest_run": "Our DFT code, r²SCAN relaxation (8 atoms, 5×5×5 k-mesh, 4 steps): 35 s on 4 vCPUs (Intel Xeon)"}, {"method": "r²SCAN", "program": "VASP 6.6.1", "values": {"volume": 25.48, "a": 5.929, "c": 11.6}}, {"method": "r²SCAN", "program": "ABINIT 10.8.3", "values": {"volume": 25.53, "a": 5.933, "c": 11.604}}, {"method": "r²SCAN+D3", "program": "our DFT code", "values": {"volume": 25.13, "a": 5.904, "c": 11.537}, "vCPU_hours": 0.096, "longest_run": "Our DFT code, r²SCAN+D3 relaxation (8 atoms, 5×5×5 k-mesh, 4 steps): 21 s on 4 vCPUs (AMD EPYC)"}, {"method": "r²SCAN+D4", "program": "our DFT code", "values": {"volume": 25.24, "a": 5.912, "c": 11.554}, "vCPU_hours": 0.086, "longest_run": "Our DFT code, r²SCAN+D4 single point (8 atoms, 75 k-points, spin-polarised): 20 s on 4 vCPUs (AMD EPYC)"}, {"method": "r²SCAN+rVV10", "program": "our DFT code", "values": {"volume": 25.22, "a": 5.911, "c": 11.551}, "vCPU_hours": 0.24, "longest_run": "Our DFT code, r²SCAN+rVV10 relaxation (8 atoms, 5×5×5 k-mesh, 4 steps): 66 s on 4 vCPUs (Intel Xeon)"}, {"method": "SCAN", "program": "VASP 6.6.1", "values": {"volume": 25.31, "a": 5.911, "c": 11.592}}], "hybrid functionals": [{"method": "B3LYP", "program": "our DFT code", "values": {"volume": 26.71, "a": 6.022, "c": 11.783}, "vCPU_hours": 0.7, "longest_run": "Our DFT code, B3LYP relaxation (8 atoms, 75 k-points, 4 steps): 1.7 min on 16 vCPUs (AMD EPYC)"}, {"method": "HSE06", "program": "our DFT code", "values": {"volume": 25.48, "a": 5.933, "c": 11.585}, "vCPU_hours": 0.64, "longest_run": "Our DFT code, HSE06 relaxation (8 atoms, 75 k-points, 4 steps): 95 s on 16 vCPUs (AMD EPYC)"}, {"method": "HSE06", "program": "VASP 6.6.1", "values": {"volume": 25.45, "a": 5.933, "c": 11.566}}, {"method": "HSE06+D3", "program": "our DFT code", "values": {"volume": 24.49, "a": 5.856, "c": 11.427}, "vCPU_hours": 0.99, "longest_run": "Our DFT code, HSE06+D3 relaxation (8 atoms, 75 k-points, 4 steps): 2.5 min on 16 vCPUs (AMD EPYC)"}, {"method": "HSEsol", "program": "our DFT code", "values": {"volume": 24.78, "a": 5.874, "c": 11.49}, "vCPU_hours": 0.63, "longest_run": "Our DFT code, HSEsol relaxation (8 atoms, 75 k-points, 4 steps): 90 s on 16 vCPUs (AMD EPYC)"}, {"method": "PBE0", "program": "our DFT code", "values": {"volume": 25.41, "a": 5.927, "c": 11.573}, "vCPU_hours": 1.2, "longest_run": "Our DFT code, PBE0 relaxation (8 atoms, 75 k-points, 4 steps): 3.0 min on 16 vCPUs (Intel Xeon)"}, {"method": "r²SCAN0", "program": "our DFT code", "values": {"volume": 25.13, "a": 5.908, "c": 11.519}, "vCPU_hours": 0.67, "longest_run": "Our DFT code, r²SCAN0 relaxation (8 atoms, 75 k-points, 4 steps): 1.8 min on 16 vCPUs (AMD EPYC)"}, {"method": "r²SCANh", "program": "our DFT code", "values": {"volume": 25.35, "a": 5.922, "c": 11.564}, "vCPU_hours": 0.65, "longest_run": "Our DFT code, r²SCANh relaxation (8 atoms, 75 k-points, 4 steps): 1.7 min on 16 vCPUs (AMD EPYC)"}]}, "without_a_value": [{"methods": ["revTPSS in VASP"], "why": "Our set-up doesn't run it."}, {"methods": ["r²SCAN-L in VASP"], "why": "Our set-up doesn't run it."}]}